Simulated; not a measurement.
{"formula": "C12H15ClO3S", "space_group": "C2", "property": "effective masses", "method": {"name": "r²SCAN+rVV10 without spin–orbit coupling or phonons, as the bare bands' conductivity masses, averaged over each edge's carriers at 300 K", "program": "The DFT code and BoltzTraP2 26.3.1"}, "notes": ["A carrier's mass is the harmonic mean over directions.", "The distance to the next band is the least at one k-point, among the states within 0.1 eV of the edge.", "A density-of-states mass gives the effective density of states at 300 K, and can lie under the conductivity mass where a band isn't parabolic.", "Coordinates of k are in the reciprocal axes of the conventional cell.", "The remaining notes are on the crystal's structure and ground state.", "In a crystal of molecules, the gap in r²SCAN+rVV10 was typically 35 to 45% narrower than by G₀W₀ in our tests."], "caution": "Some of these results are doubtful; see the notes after them.", "values": {"electron_mass_mₑ": 1.9, "electron_masses_by_direction_mₑ": {"at 3° from the normal to the bc plane": 0.79, "at 3° from c": 4.1, "along b": 9.6}, "electron_density_of_states_mass_mₑ": 2.6, "effective_density_of_conduction_states_at_300_K_per_cm3": 1.1e+20, "conduction_bottom_at": "zone-boundary point k = (1, 0, 0)", "distance_to_the_next_conduction_band_eV": 0.35, "hole_mass_mₑ": 5.8, "hole_masses_by_direction_mₑ": {"along a": 3.8, "along b": 4.3, "normal to the ab plane": 47}, "hole_density_of_states_mass_mₑ": 4.8, "effective_density_of_valence_states_at_300_K_per_cm3": 2.7e+20, "valence_top_at": "Γ", "distance_to_the_next_valence_band_eV": 0.1}, "structure": {"cell": {"a": 14.906, "b": 9.482, "c": 8.71, "beta": 93.88}, "sites": [["C", "4c", -0.0053, 0, 0.2331], ["C", "4c", 0.0125, 0.2523, 0.7454], ["C", "4c", 0.0479, 0.127, 0.8086], ["C", "4c", 0.0641, 0.2514, 0.354], ["C", "4c", 0.0708, 0.9968, 0.3348], ["C", "4c", 0.1054, 0.1238, 0.3926], ["C", "4c", 0.1288, 0.1311, 0.92], ["C", "4c", 0.1299, 0.6896, 0.1123], ["C", "4c", 0.1406, 0.5321, 0.0725], ["C", "4c", 0.148, 0.6645, 0.8574], ["C", "4c", 0.213, 0.5959, 0.6125], ["C", "4c", 0.2123, 0.705, 0.7379], ["H", "4c", 0.033, 0.9027, 0.8153], ["H", "4c", 0.047, 0.3511, 0.773], ["H", "4c", 0.0602, 0.7148, 0.1345], ["H", "4c", 0.0765, 0.4753, 0.0723], ["H", "4c", 0.0776, 0.6592, 0.8084], ["H", "4c", 0.0914, 0.3476, 0.4049], ["H", "4c", 0.1025, 0.8974, 0.3686], ["H", "4c", 0.1091, 0.1682, 1.0319], ["H", "4c", 0.1589, 0.0272, 0.9381], ["H", "4c", 0.1743, 0.7244, 0.2094], ["H", "4c", 0.1788, 0.2053, 0.8821], ["H", "4c", 0.1902, 0.4779, 0.1491], ["H", "4c", 0.1944, 0.8085, 0.6897], ["H", "4c", 0.2225, 0.4882, 0.6542], ["H", "4c", 0.2209, 0.2113, 0.2029], ["O", "4c", 0.1553, 0.7627, 0.9786], ["O", "4c", 0.1729, 0.5328, 0.9221], ["O", "4c", 0.2148, 0.2756, 0.5796], ["S", "4c", 0.2015, 0.1264, 0.5278], ["Cl", "4c", 0.1073, 0.5994, 0.4997]], "relaxed_in": "r²SCAN+rVV10", "starting_structure": "a measured one from the Crystallography Open Database"}, "ground_state": {"method": "r²SCAN+rVV10", "program": "dft", "energy_above_hull_meV_per_atom": 225, "magnetic_order": "none"}, "notes_on_the_results": {"notes": ["The remaining notes are on the crystal's structure and ground state.", "Its volume ends 5% smaller than in the measured structure from which it began. The calculation leaves out thermal and zero-point expansion."], "on_the_method": {"known_error": "We have no test on crystals of molecules or on bands as narrow as its holes', whose masses depend strongly on the functional, and whose real carriers often hop as small polarons."}}, "run_times": {"this_property": ["r²SCAN+rVV10 single point with band energies, 5 runs (64 atoms, 18 k-points): from 26 s (bands at 30 k-points) to 2.2 min (bands at 320 k-points) on 16 vCPUs, summing to 7.6 min.", "BoltzTraP2, band interpolation and Boltzmann transport (64 atoms, 4 bands, 467 irreducible k-points): 3 s on 4 vCPUs (AMD EPYC).", "Together these used 2.0 vCPU-hours."]}}